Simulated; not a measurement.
{"formula": "PbCo2V2O8", "space_group": "I4_1cd", "property": "magnetic ground state among collinear orders", "method": {"name": "r²SCAN+U (U = 2.3 eV on Co and 1 eV on V)", "program": "dft", "known_error": "On oxides and halides with a U in our tests, it told rightly whether a magnet has a net moment or is an antiferromagnet in 158 of 184, missed measured ordered moments by 0.3 μB on average, and gave an order to 10 of 11 that really have none."}, "notes": ["The moments are spins alone, and a site's is that within a sphere whose radius is about 0.4 of its atom's shortest bond.", "The values with spin–orbit coupling rest on a further run, with no atom moved and the spins started along c. All the others leave it out.", "In our tests on oxides, the gap in r²SCAN with a U missed measured ones by 0.5 eV on average, and was about as often too wide as too narrow."], "caution": "Some of these results are doubtful; see the notes after them.", "values": {"magnetic_order": "antiferromagnetic", "kind_of_order_is_decided_in_this_method": true, "net_moment_μB_per_formula_unit": 0.0, "site_moments_μB": {"Co": [2.59, -2.59]}, "with_spin_orbit": {"sizes_of_spin_moments_μB": {"Co": 2.58}}, "without_it_on_the_same_k_points": {"sizes_of_spin_moments_μB": {"Co": 2.59}}, "list_of_orders": [{"order": "the ground state's order (spins opposed in all of the Co–Co pairs at 2.90 Å and none at 5.11 Å)", "energy_meV_per_magnetic_atom": -12.6}, {"order": "spins opposed in all of the Co–Co pairs at 2.90 Å and all at 5.11 Å", "energy_meV_per_magnetic_atom": -12.5}, {"order": "spins opposed in 3/4 of the Co–Co pairs at 2.90 Å and 1/4 at 5.11 Å", "energy_meV_per_magnetic_atom": -9.1}, {"order": "spins opposed in 3/4 of the Co–Co pairs at 2.90 Å and 3/4 at 5.11 Å", "energy_meV_per_magnetic_atom": -9.0}, {"order": "parallel spins", "energy_meV_per_magnetic_atom": 0}]}, "structure": {"cell": {"a": 12.37, "c": 8.48}, "sites": [["Pb", "8a", 0, 0, 0], ["Co", "16b", 0.1677, 0.1718, 0.3329], ["V", "16b", 0.0796, 0.2634, 0.9644], ["O", "16b", 0.0018, 0.1758, 0.3655], ["O", "16b", 0.0049, 0.3528, 0.5609], ["O", "16b", 0.1569, 0.1873, 0.0925], ["O", "16b", 0.1606, 0.3292, 0.8284]], "relaxed_in": "r²SCAN+U (U = 2.3 eV on Co and 1 eV on V)", "starting_structure": "a calculated one from the Materials Project"}, "ground_state": {"method": "r²SCAN+U", "program": "dft", "energy_above_hull_meV_per_atom": 0}, "notes_on_the_results": {"notes": ["By their coarse meshes of k-points, the list's energies can be several meV off.", "Spins are opposed in all of the Co–Co pairs at 2.90 Å.", "This is the lowest state found from 31 collinear starts. The list's distances and energies, per Co, are from rougher runs with fewer k-points, on the structure relaxed from parallel spins. With the full k-points, and relaxed only where that promised a gain, this state lies 12.7 meV per Co below parallel spins. The list leaves out further states, from −9.0 up.", "The electrons with a U may settle in several states, and this is the lowest that a search found in this cell."]}}